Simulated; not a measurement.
{"formula": "LaPt2Ge2", "space_group": "P4/nmm", "property": "electric field gradients and quadrupole couplings", "method": {"name": "r²SCAN", "program": "dft", "known_error": "In our tests on 74 crystals, 83 quadrupole couplings of various elements lay typically 10% from the measured ones, and within 25% four times in five, though small ones can be far off."}, "notes": ["Spin–orbit coupling is left out, which can move the gradients at and beside Pt. In our tests it moved some heavy elements' by next to nothing, and Bi's in Bi₂Se₃ by over half.", "The remaining notes are on the crystal's structure and ground state.", "A real form can lie above another if it is made at high pressure or temperature. DFT can also misrank two forms, as r²SCAN puts rutile above anatase, and hcp Co above bcc."], "caution": "Some of these results are doubtful; see the notes after them.", "structure": {"origin_choice": 2, "cell": {"a": 4.424, "c": 9.946}, "sites": [["La", "2c", 0.25, 0.25, 0.2547], ["Pt", "2a", 0.75, 0.25, 0], ["Pt", "2c", 0.25, 0.25, 0.6208], ["Ge", "2b", 0.75, 0.25, 0.5], ["Ge", "2c", 0.25, 0.25, 0.8719]], "relaxed_in": "r²SCAN", "starting_structure": "a calculated one from the Materials Project"}, "values": {"sites": null}, "ground_state": {"method": "r²SCAN", "program": "dft", "energy_above_hull_meV_per_atom": 12, "magnetic_order": "none"}, "notes_on_the_results": {"notes": ["The gradients are for atoms at rest. Vzz is the tensor's principal value of largest size, in 10²¹ V/m², and η its asymmetry. A site's number counts its element's sites in the structure's order. None is given as a value, since a gradient at Pt didn't settle.", "At Pt1, Vzz = +2.95 along c and η = 0. A coarser mesh of k-points changes it by 7%.", "The gradient at Pt2 didn't settle, since its Vzz of about +0.20 changes by 0.16 on a coarser mesh of k-points.", "By Löwdin's projections, Pt1's d orbitals hold 9.01 electrons, and dxy + dx²−y² − (dxz + dyz)/2 − dz² is −0.01, with z along the axis of Vzz. These counts move charge from anions to cations, so they compare only between sites with like neighbours, and to about 0.03 electron. A positive imbalance makes Vzz more positive, but uneven p orbitals, which aren't counted, often outweigh it.", "Vzz at other sites: La +2.16, Ge1 −7.42, Ge2 −0.64.", "At another element's site that isn't called unsure, a coarser mesh of k-points may change the gradient by up to a quarter, or by 0.04 × 10²¹ V/m² where it is small.", "The remaining notes are on the crystal's structure and ground state.", "The crystal lies 12 meV per atom above another structure of this formula, one from the Materials Project in space group P2_1/c."]}, "run_times": {"this_property": ["r²SCAN single point with electric field gradients (10 atoms, 2,028 k-points, 800 eV cutoff): 61 s on 16 vCPUs (AMD EPYC).", "r²SCAN single point with electric field gradients (10 atoms, 968 k-points, 800 eV cutoff): 4.2 min on 4 vCPUs (Intel Xeon).", "r²SCAN single point (10 atoms, 486 k-points): 29 s on 4 vCPUs (AMD EPYC).", "Together these used 35 vCPU-minutes."]}}